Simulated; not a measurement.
{"formula": "Ca2ZnP2", "space_group": "Cmc2_1", "property": "large polarons", "method": {"name": "r²SCAN, by Fröhlich's model and Feynman's solution of it, from the band masses, the Born charges and the vibrations at Γ", "program": "dft", "known_error": "In our tests on six simple semiconductors and halides, the electrons' coupling lay within 20% of the value that follows from measurements in five (listed by Devreese, arXiv:cond-mat/0004497) and was half of it in CuCl (whose measured phonon we took from memory), and holes, edges of d or f bands and compounds of Pb, Bi or Po weren't tested."}, "notes": ["Masses are in electron masses, at the polar phonons' energy from each band edge, and α is the Fröhlich coupling. The model leaves out short-range forces, which can trap a carrier whatever its α.", "Here k is in the reciprocal vectors of the cell that is given.", "The remaining notes are on the crystal's structure and ground state.", "The gap in r²SCAN is typically 20 to 30% too narrow, by our tests."], "caution": "Some of these results are doubtful; see the notes after them.", "values": {"electron_frohlich_coupling": 0.746, "electron_polaron_binding_meV": 29, "electron_polaron_mass_m_e": 0.43, "hole_frohlich_coupling": 0.796, "hole_polaron_binding_meV": 31, "hole_polaron_mass_m_e": 0.53, "mean_longitudinal_polar_phonon_meV": 38}, "structure": {"cell": {"a": 4.064, "b": 15.467, "c": 6.993}, "sites": [["Ca", "4a", 0, 0.0326, 0], ["Ca", "4a", 0, 0.2041, 0.333], ["Zn", "4a", 0, 0.4054, 0.1513], ["P", "4a", 0, 0.1695, 0.7367], ["P", "4a", 0, 0.4379, 0.7944]], "relaxed_in": "r²SCAN", "starting_structure": "a calculated one, made by putting other elements into a structure from the Materials Project or the Crystallography Open Database and relaxing it with the learned potential PET-OMat"}, "ground_state": {"method": "r²SCAN", "program": "dft", "energy_above_hull_meV_per_atom": 0, "magnetic_order": "none"}, "notes_on_the_results": {"notes": ["ε∞ is 8.39 and ε₀ is 15.9, and 1/ε∞ − 1/ε₀, as a mean over directions, is 0.0563. The longitudinal polar modes that screen most lie between 32 and 43 meV.", "Electrons, at the zone-boundary point k = (0, 1, 0): the conductivity mass is 0.36, and α uses ⟨√m⟩² = 0.47. Summed over the polar modes, α is 0.75, and with a mean phonon of 38 meV the length √(ħ/2mω) is 14.6 Å. The polaron is bound by 28.7 meV, and its mass is 0.43. With the band's anisotropy, the coupling is taken to add to the polaron's mass as α = 0.95 would in a round band. By direction and band, the masses run from about 0.16 to 1.1 or more, so one mass stands for them only roughly.", "Holes, at Γ: the conductivity mass is 0.45, and α uses ⟨√m⟩² = 0.54. Summed over the polar modes, α is 0.80, and with a mean phonon of 38 meV the length √(ħ/2mω) is 13.6 Å. The polaron is bound by 30.7 meV, and its mass is 0.53. With the band's anisotropy, the coupling is taken to add to the polaron's mass as α = 0.99 would in a round band. By direction and band, the masses run from about 0.19 to 1.2 or more, so one mass stands for them only roughly.", "With so narrow a calculated gap, ε∞ and a light band's mass can be far off, and the polarons' values with them."]}, "run_times": {"this_property": ["r²SCAN DFPT Γ-point phonons, permittivity and Born charges with their ground state (10 atoms, 80 k-points, further k-points of its own for the field's response): 70 s on 16 vCPUs (AMD EPYC).", "r²SCAN single point with band energies, 2 runs (10 atoms, 48 k-points, bands at 56 k-points): 20 to 21 s each on 4 vCPUs (AMD EPYC).", "Together these used 21 vCPU-minutes."]}}